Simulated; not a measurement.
{"formula": "CsPbCl3", "space_group": "Pm-3m", "property": "the gap in a hybrid made for molecules, with unscreened exchange at long range", "method": {"name": "a long-range corrected hybrid, starting from the crystal as relaxed in r²SCAN+rVV10", "program": "dft", "settings": {"hybrid": "LC-wPBE"}, "run_in": "LC-ωPBE", "as_run": ["The DFT code calculated the crystal as relaxed in r²SCAN+rVV10, with no atom moved, in LC-ωPBE, which has no exact exchange at short range and 100% at long range, on PBE."], "in_general": "CAM-B3LYP (Yanai et al., 2004) and LC-ωPBE (Vydrov and Scuseria, 2006) lack a crystal's screening. Spin–orbit coupling and zero-point motion are left out. Allowing for those, in our tests CAM-B3LYP's gaps were 1 to 3 eV too wide in semiconductors and main-group oxides, and LC-ωPBE's 4 to 5, reaching 5 and 7 with partly filled d shells. CAM-B3LYP was within about 1 eV in alkali halides and alkaline-earth fluorides. The DFT code gives the levels and the moments. Our own scripts find the band edges, taking levels between the k-mesh's points from a like hybrid of shorter range.", "caveats": ["Spin–orbit coupling, which is left out, may narrow this gap. In our tests on 186 insulators with lead, pooled over methods from PBE and r²SCAN to hybrids and G₀W₀, it took 0.3 eV off the gap in the median, and up to 1.4."]}, "notes": ["The DFT code calculated the crystal as relaxed in r²SCAN+rVV10, with no atom moved, in LC-ωPBE, which has no exact exchange at short range and 100% at long range, on PBE."], "values": {"band_gap_by_LC-ωPBE_in_eV": 6.99}, "structure": {"cell": {"a": 5.627}, "sites": [["Cs", "1a", 0, 0, 0], ["Pb", "1b", 0.5, 0.5, 0.5], ["Cl", "3c", 0, 0.5, 0.5]], "relaxed_in": "r²SCAN+rVV10", "starting_structure": "a calculated one from the Materials Project"}, "notes_on_the_results": {"notes": ["Band gap (LC-ωPBE): 6.99 eV, direct, at R. Spin–orbit coupling, which is left out, may narrow this gap. In our tests on 186 insulators with lead, pooled over methods from PBE and r²SCAN to hybrids and G₀W₀, it took 0.3 eV off the gap in the median, and up to 1.4. r²SCAN+rVV10's own gap is 2.31 eV, and direct."]}, "run_times": {"this_calculation": ["LC-ωPBE single point (5 atoms, 54 k-points): 14 s on 16 vCPUs (AMD EPYC)."]}}